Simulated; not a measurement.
{"film": "amorphous InGaZnO₄ of low density (5.53 g/cm³)", "defect": "one added H", "method": "Plane-wave PAW DFT in VASP 6.6.1, with the potentials In_d, Ga_d_GW, Zn, O and H, at 450 eV, in a periodic amorphous cell of about 72 metal atoms, made self-consistent at the one k-point (¼, ¼, ¼). Each run begins with a rough one in PBEsol, which in a charged cell gives a BRMIX warning, as it starts from neutral atoms. Every run is a single point at a structure that r²SCAN relaxed in our DFT code, in a cell that a learned potential had quenched. A defect's structure is a minimum from a search about one site. It needn't be the lowest there, nor its charge the stable one. The cell has one defect for about 100 O, and a uniform background cancels any charge. Its O are matched to the perfect film's by the least movement, which also names any vacant site, and a distance from the defect is from the nearest of that site and its H. r²SCAN and LAK are meta-GGAs, and HSE06 is a screened hybrid. A quadrupole coupling, as NMR sees it, is C_Q = eQV_zz/h, where V_zz is the largest principal value in size of the electric field gradient at the nucleus, with the atoms at rest and no spin. η is that tensor's asymmetry, from 0 to 1, and near 1 the sign of C_Q means little. Q is 2.85783 for ²H, −25.58 for ¹⁷O, 772 for ¹¹⁵In, 107 for ⁷¹Ga and 122 for ⁶⁷Zn, in mb (Pyykkö, Mol. Phys. 116, 1328, 2018), the last good to 8%. The cores are frozen, so their polarisation is left out. The atoms described are any H, any hydroxyl's O, the nearest metal to any H on metal and, where electrons are trapped, the nearby metal or pair of metals whose spheres gain most s electrons in r²SCAN. Beside an H, those must also match the metals that hold the electrons in our DFT code. If that leaves no O or no metal, the most changed one is added, which is that within 4 Å whose 1s level the defect moves most, up or down. In, Ga and Zn count as bonded to O within 2.65, 2.35 and 2.5 Å, and to H within 2.45, 2.2 and 2.25, and H to O within 1.3.", "film's_making": "The film is modelled by 8 cubic, periodic and stoichiometric cells of 168 atoms, with no surface and no hydrogen of their own. A learned potential cooled each from a melt, at 10 K/ps from 1,900 to 700 K, in a swollen box that it then released, which left it less dense, with wider voids. r²SCAN relaxed the cells to zero pressure, though a cube keeps a shear stress of about 1 GPa, and aged them: it put a vacancy (neutral, and +2) or a proton at each O, or a hydride beside each metal atom, relaxed, undid that and relaxed again, and kept any form that was over 0.04 eV lower with no O–O or metal–metal bond. A wider search can still find lower ones. A sputtered or ALD film isn't made so, and its structure may differ.", "known_errors": "Against PySCF's r²SCAN with all electrons in 11 small molecules, the gradients at In, Ga and Zn were on average 10 to 12% too small with the usual potentials, and 2 to 4% with semicore ones, which free the next s and p shells. With either they were about 4% too small at O, and 3% too large at H. In four cells of amorphous InGaZnO₄, semicore potentials raised In's by 10%, Ga's by 9% and Zn's by 4%. No value here is corrected for that. In five defects' cells with the usual potentials, a cutoff of 600 eV or four k-points moved an element's in r²SCAN by under 1% on average. No larger cell was tried, and no second code has repeated a film.", "lab_check": "Against seven measured couplings of Zn, Ga and O in crystalline oxides and hydroxides, r²SCAN's median miss was 20%, which misses our bar of 15%, LAK's 20% and HSE06's 18%. r²SCAN's were 20 to 26% too small at three Ga, 43% at the one Zn, and up to 17% too large at three O. With semicore potentials, which we tried afterwards, its median miss was 18%. We found none at In or H, or in a film.", "series": "Quadrupole couplings: added H atoms in amorphous InGaZnO₄ of low density (5.53 g/cm³)", "cell": {"name": "cell 3, site 116", "atoms_with_no_defect": "In24 Ga24 Zn24 O96", "side_Å": 13.13, "film's_density_g/cm³": 5.53}, "charge": "+1", "hydrogen_is": "a hydroxyl", "atoms_within_4_Å_of_the_defect_or_described_below,_by_their_numbers_in_this_cell,_xyz_in_Å": "H 168: 0.00 0.00 0.00; O 116: 0.90 -0.33 0.13; Ga 45: 1.09 -0.03 2.05; O 159: -0.65 0.51 2.23; Zn 60: 2.32 0.84 -0.82; Zn 54: 1.39 -2.38 -0.93; O 135: 1.72 2.55 -0.21; O 104: 2.97 -1.18 -1.19; O 164: 1.35 -1.67 2.78; O 100: 0.43 -3.52 0.23; Zn 53: 0.21 -2.97 1.99; Zn 66: -1.90 -0.76 2.94; In 1: -1.75 2.32 2.20; O 137: -1.80 -2.53 2.01; O 80: 2.46 0.98 2.64; O 145: -3.21 1.74 0.88; O 114: 0.52 -2.60 -2.88; Ga 41: 0.52 3.89 0.14", "about_this_form": ["The film doesn't go back once this defect is undone, so its changes include a lasting rearrangement."], "nuclei": [{"nucleus": "²H of atom 168", "is": "a hydroxyl's H", "neighbours_(and_how_many_O_each_metal_has)": "nearest O at 0.968 and 2.38 Å; its O has Ga at 1.95 Å (4 O), Zn at 2.07 Å (5 O), Zn at 2.36 Å (5 O)", "C_Q_MHz": {"r²SCAN": 0.297, "LAK": 0.298, "HSE06": 0.299}, "η": {"r²SCAN": 0.03, "LAK": 0.03, "HSE06": 0.03}}, {"nucleus": "¹⁷O of atom 116", "is": "a hydroxyl's O", "neighbours_(and_how_many_O_each_metal_has)": "Ga at 1.95 Å (4 O), Zn at 2.07 Å (5 O), Zn at 2.36 Å (5 O); H at 0.968 Å", "from_the_defect_Å": 0.97, "in_the_perfect_film": "Ga at 1.85 Å (4 O), Zn at 1.87 Å (3 O), Zn at 1.97 Å (4 O)", "moved_from_there_Å": 0.26, "in_the_perfect_film_in_r²SCAN": {"C_Q_MHz": 4.89, "η": 0.26}, "C_Q_MHz": {"r²SCAN": -6.45, "LAK": -6.68, "HSE06": -6.46}, "η": {"r²SCAN": 0.4, "LAK": 0.36, "HSE06": 0.42}}, {"nucleus": "⁷¹Ga of atom 45", "is": "the most changed metal within 4 Å", "neighbours": "O at 1.80, 1.81, 1.84 and 1.95 Å; nearest metal Zn at 3.06 Å", "from_the_defect_Å": 2.32, "in_the_perfect_film": "O at 1.83, 1.83, 1.85 and 1.85 Å; nearest metal Zn at 3.03 Å", "moved_from_there_Å": 0.34, "in_the_perfect_film_in_r²SCAN": {"C_Q_MHz": -7.4, "η": 0.57}, "C_Q_MHz": {"r²SCAN": 22.5, "LAK": 22.6, "HSE06": 23.4}, "η": {"r²SCAN": 0.32, "LAK": 0.32, "HSE06": 0.32}}], "other_atoms_within_4_Å": {"columns": "the atom (and its neighbours), its distance from the defect in Å, C_Q in MHz in the perfect film in r²SCAN, the same here in r²SCAN, LAK and HSE06, and η here in r²SCAN", "rows": ["O 159 (InGaZn) 2.38 5.53 5.29 4.89 5.48 0.47", "Zn 60 (5 O, was 3 O) 2.60 52.8 30.2 30.8 30.3 0.43", "Zn 54 (5 O, was 4 O) 2.91 22.0 -26.6 -26.9 -27.6 0.60", "O 135 (InGaZn) 3.09 4.46 4.62 4.24 4.88 0.82", "O 104 (InGaZn2, was InGaZn) 3.41 4.78 -2.88 -2.74 -3.02 0.64", "O 164 (GaZn2) 3.51 4.63 3.87 3.53 4.06 0.68", "O 100 (GaZn2) 3.55 5.06 5.30 4.92 5.48 0.36", "Zn 53 (4 O) 3.58 28.6 28.0 28.3 -28.6 0.97", "Zn 66 (4 O) 3.58 -19.8 -17.3 -17.4 -18.0 0.41", "In 1 (5 O) 3.64 152 175 173 184 0.53", "O 137 (InZn3) 3.70 1.42 1.67 1.63 1.72 0.70", "O 80 (Ga2Zn) 3.74 4.79 5.82 5.47 6.01 0.63", "O 145 (InGaZn) 3.75 4.85 4.76 4.24 5.00 0.65", "O 114 (GaZn3) 3.91 1.78 1.82 1.68 1.91 0.58", "Ga 41 (4 O) 3.93 22.1 17.0 17.0 17.6 0.70"]}, "run_times": ["r²SCAN ground state, with core levels and field gradients, in VASP, 2 runs (168 to 169 atoms): 896 to 1,136 s each on 16 vCPUs (AMD EPYC).", "LAK ground state, with core levels and field gradients, in VASP (169 atoms): 1,092 s on 16 vCPUs (Intel Xeon).", "HSE06 ground state, with core levels and field gradients, in VASP (169 atoms): 3,119 s on 16 vCPUs (AMD EPYC)."]}